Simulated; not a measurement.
{"formula": "Gd3Ru2Ge3", "space_group": "Cmcm", "property": "Bader charges", "method": {"name": "r²SCAN, with Bader's analysis of the density", "program": "our DFT code", "known_error": "In our tests on over 100 crystals, our DFT code's and VASP's mean charges of an element differed by 0.01 e in the median, and by about 0.3 e at most, in perchlorates, where our DFT code's match a calculation with all the electrons."}, "notes": ["Sites are numbered by element in the order of the structure's list, and are given only where an element's atoms differ by 0.05 e or more.", "A Bader charge is not an oxidation state: in a salt it's usually smaller, and in an alloy it also counts how the atoms share the space.", "Our own script averages the atoms' charges, and gives any maximum of the density on a bond between two like atoms of a non-metal or metalloid to those atoms.", "Electrons between the atoms, as in an electride, count as an atom's unless the density has a maximum there.", "The remaining notes are on the crystal's structure and ground state.", "r²SCAN can choose the wrong magnetic order in a metal."], "caution": "The crystal's structure or ground state is in some doubt; see the notes after the results.", "structure": {"cell": {"a": 4.257, "b": 10.973, "c": 14.056}, "sites": [["Gd", "4c", 0, 0.1414, 0.25], ["Gd", "8f", 0, 0.4205, 0.1136], ["Ru", "8f", 0, 0.2848, 0.5811], ["Ge", "4c", 0, 0.8294, 0.25], ["Ge", "8f", 0, 0.1193, 0.0404]], "relaxed_in": "r²SCAN", "starting_structure": "a calculated one from the Open Quantum Materials Database"}, "values": {"mean_charges_e": {"Gd": 1.47, "Ru": -0.94, "Ge": -0.84}, "charges_of_unlike_sites_e": {"Ge1": -1.43, "Ge2": -0.55}, "mean_basin_volumes_Å3": {"Gd": 18.5, "Ru": 21.7, "Ge": 21.7}}, "ground_state": {"method": "r²SCAN", "program": "our DFT code", "energy_above_hull_meV_per_atom": 14, "magnetic_order": "antiferromagnetic", "kind_of_order_is_decided_in_this_method": false}, "notes_on_the_results": {"notes": ["The remaining notes are on the crystal's structure and ground state.", "The magnetic order is undecided, since the lowest states are too close to rank with confidence."]}, "run_times": {"this_property": ["Our DFT code, r²SCAN single point with Bader charges, with its SCF unconverged (32 atoms, 144 k-points, spin-polarised): 20 min on 16 vCPUs (AMD EPYC).", "Our DFT code, r²SCAN single point with Bader charges (32 atoms, 144 k-points, spin-polarised): 15 min on 32 vCPUs (Intel Xeon).", "Together these used 13 vCPU-hours."]}}